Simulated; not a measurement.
{"formula": "Na6TeO6", "space_group": "R-3", "property": "relaxed structure and formation energy", "method": {"name": "r²SCAN", "program": "dft", "known_error": "On oxides and halides in our tests, it missed measured formation enthalpies by 0.07 eV per atom and volumes by 1% on average. Its competing phases and elements may have used any of our builds. Put on one zero, their energies agreed within 0.13 meV per atom in nine of ten, but about one magnetic run in fifty ended in another state."}, "notes": ["A learned potential took the relaxation's first steps, and DFT finished it. No distortion of lower symmetry was looked for, except any that an order of spins or orbitals brings, so the crystal may be unstable against one.", "The values with spin–orbit coupling rest on a further run, with no atom moved. All the others leave it out.", "The hull is built from a list of measured and predicted phases of these elements, in the same method. Most of those were relaxed by a learned potential and then loosely by DFT, which in a few left the potential's cell as it was.", "The formation energy is relative to bcc Na, trigonal Te and O₂ molecules.", "Our list of phases has no other structure of this formula, so none was compared.", "The gap in r²SCAN is typically 20 to 30% too narrow, by our tests."], "values": {"formation_energy_eV_per_atom": -1.651, "energy_above_hull_meV_per_atom": 0, "cohesive_energy_eV_per_atom": 3.63, "band_gap_eV": 2.61, "gap_is_direct": false, "least_direct_gap_eV": 2.74, "density_g_per_cm3": 3.57, "volume_Å3_per_atom": 12.94, "magnetic_order": "none", "formation_energy_with_spin_orbit_eV_per_atom": -1.645, "band_gap_with_spin_orbit_eV": 2.61, "least_direct_gap_with_spin_orbit_eV": 2.74, "dimensions_of_bonding": 3, "is_polar": false, "nearest_neighbours_Å": {"Te–O": 1.97, "Na–O": 2.26}, "neighbours": {"Na": "5 O at 2.26 to 2.52 Å [distorted NaO₅ square pyramid]", "Te": "6 O at 1.97 Å [TeO₆ octahedron]", "O": "1 Te at 1.97 Å and 5 Na at 2.26 to 2.52 Å"}, "shortest_distances_of_other_pairs_Å": {"Na–Na": 2.91}, "lowest_mixture_of_other_formulas": [{"formula": "Na4TeO5", "space_group": "P-1", "share_of_atoms": 0.769, "formation_energy_eV_per_atom": -1.699, "structure_is_from": "the Materials Project"}, {"formula": "Na2O", "space_group": "Fm-3m", "share_of_atoms": 0.231, "formation_energy_eV_per_atom": -1.356, "structure_is_from": "the Materials Project"}], "energy_above_that_mixture_meV_per_atom": -31}, "structure": {"cell": {"a": 8.933, "c": 7.303}, "sites": [["Na", "18f", 0.047, 0.2621, 0.6677], ["Te", "3a", 0, 0, 0], ["O", "18f", 0.0446, 0.1969, 0.1569]], "relaxed_in": "r²SCAN", "before_relaxation": {"source": "a calculated one, made by putting other elements into a structure from the Materials Project or the Crystallography Open Database and relaxing it with the learned potential PET-OMat", "space_group": "R-3", "cell": {"a": 9.022, "c": 7.71}, "sites": [["Na", "18f", 0.0493, 0.2601, 0.6765], ["Te", "3a", 0, 0, 0], ["O", "18f", 0.0482, 0.1991, 0.1504]]}}, "notes_on_the_results": {"notes": ["Through its 5 O, Na shares edges with 6 Na and 2 Te, and corners with 8 Na (Na–O–Na 85 to 165°) and 1 Te. Through its 6 O, Te shares edges with 12 Na, and corners with 6 Na.", "The relaxed crystal is itself among the listed phases, one built by analogy with a form of Li₆TeO₆.", "No moments survive from a start with parallel spins.", "The band gap is indirect, from the zone-boundary point k = (0.5, 0, 0.5) to Γ. The least direct gap lies at Γ. Here k is in the reciprocal axes of the conventional cell."]}, "run_times": {"relaxation_and_ground_state": ["The learned potential PET-MAD, first guess at the structure, which DFT may not use (13 atoms): 16 s on 4 vCPUs (Intel Xeon).", "r²SCAN single point, 3 runs (13 atoms): from 5 s (54 k-points) to 11 s (275 k-points) on 4 vCPUs, summing to 22 s.", "r²SCAN relaxation (13 atoms, 4×4×4 k-mesh, 4 steps): 3 s on 16 vCPUs (AMD EPYC).", "r²SCAN single point with band energies, 2 runs (13 atoms, 4×4×4 k-mesh): 6 s (bands at 47 k-points) and 10 s (bands at 80 k-points) on 4 vCPUs.", "r²SCAN+SOC single point with band energies (13 atoms, 54 k-points, bands at 9 k-points): 5 s on 16 vCPUs (AMD EPYC).", "Together these used 5.7 vCPU-minutes."]}}